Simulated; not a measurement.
{"formula": "BaCa2Si3O9", "space_group": "P-1", "property": "elastic stiffness", "method": {"name": "r²SCAN, from the stresses under strains of about 1% with the atoms relaxed, at 0 K", "program": "dft", "known_error": "In our tests of r²SCAN on semiconductors and insulators without moments, the bulk modulus was typically 6% from the measured one (167 crystals), and the shear modulus 4%, mostly too high (57)."}, "notes": ["The constants are the independent ones, in Voigt's notation, with x along a and y in the plane of a and b.", "The first three moduli are a polycrystal's, as Hill's means of Reuss's and Voigt's bounds, and they give the sound speeds and the Debye temperature. The hydrostatic bulk modulus is a single crystal's, in the limit of zero pressure. The minimum conductivity is Cahill's estimate of what vibrations alone would carry in the same solid fully disordered, at high temperature, and isn't the crystal's.", "An elastically stable crystal can still have unstable vibrations.", "The remaining notes are on the crystal's structure and ground state.", "The gap in r²SCAN is typically 20 to 30% too narrow, by our tests."], "structure": {"cell": {"a": 6.693, "b": 6.759, "c": 9.622, "alpha": 88.28, "beta": 69.79, "gamma": 77.73}, "sites": [["Ba", "2i", 0.1691, 0.4515, 0.1514], ["Ca", "2i", 0.2261, 0.9379, 0.8277], ["Ca", "2i", 0.2749, 0.2208, 0.4891], ["Si", "2i", 0.2306, 0.7351, 0.4809], ["Si", "2i", 0.2917, 0.9413, 0.1951], ["Si", "2i", 0.3766, 0.4036, 0.7764], ["O", "2i", 0.0385, 0.6407, 0.5866], ["O", "2i", 0.138, 0.8618, 0.3548], ["O", "2i", 0.1534, 0.0087, 0.0892], ["O", "2i", 0.2275, 0.601, 0.8755], ["O", "2i", 0.2337, 0.2669, 0.7366], ["O", "2i", 0.337, 0.8729, 0.5557], ["O", "2i", 0.4001, 0.1134, 0.2328], ["O", "2i", 0.4252, 0.5454, 0.3722], ["O", "2i", 0.4826, 0.7298, 0.1242]], "relaxed_in": "r²SCAN", "starting_structure": "a measured one from the Crystallography Open Database"}, "values": {"bulk_modulus_GPa": 86.4, "shear_modulus_GPa": 44.2, "young_modulus_GPa": 113, "poisson_ratio": 0.28, "elastically_stable": true, "elastic_constants_GPa": {"C11": 165, "C12": 58.4, "C13": 49.9, "C22": 132, "C23": 46.7, "C33": 177, "C44": 33.7, "C55": 40.4, "C66": 48.7, "C14": 3.1, "C15": 2.6, "C16": -4.9, "C24": -4.4, "C25": 5.8, "C26": 2.0, "C34": -5.0, "C35": -4.3, "C36": 1.5, "C45": -2.0, "C46": 5.4, "C56": 4.3}, "density_g_per_cm3": 3.71, "hydrostatic_bulk_modulus_GPa": 85.7, "bulk_modulus_bounds_GPa": [85.7, 87.1], "shear_modulus_bounds_GPa": [42.6, 45.8], "universal_anisotropy_index": 0.39, "bulk_over_shear_modulus": 1.95, "young_moduli_along_x_y_z_GPa": [132, 104, 152], "linear_compressibilities_along_x_y_z_per_TPa": [3.23, 5.0, 3.44], "longitudinal_sound_speed_km_per_s": 6.26, "transverse_sound_speed_km_per_s": 3.45, "mean_sound_speed_km_per_s": 3.84, "debye_temperature_K": 483, "minimum_lattice_thermal_conductivity_W_per_m_K": 1.3}, "measured": ["Measured: density 3.67 g/cm³ (walstromite, natural, specific gravity).", "Measured: density 3.67 g/cm³ (walstromite)."], "ground_state": {"method": "r²SCAN", "program": "dft", "energy_above_hull_meV_per_atom": 0, "magnetic_order": "none"}, "run_times": {"this_property": ["r²SCAN relaxation in a fixed cell for the elastic constants, 13 runs (30 atoms, 60 k-points): from 18 s (5 steps) to 55 s (6 steps) on 16 vCPUs, summing to 6.8 min."]}}